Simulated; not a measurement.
{"formula": "LiTmSiO4", "space_group": "Pnma", "property": "phonon spectrum", "method": {"name": "harmonic phonons by finite displacements in r²SCAN", "program": "Our DFT code for the forces and phonopy 4.13 for the interpolation, with our own scripts for the force constants and sums", "known_error": "In our tests of r²SCAN on insulators without moments, the highest optical frequency at Γ, without any longitudinal shift, was typically 1.3% from the measured one (91 crystals) and the entropy at 298 K 1.2% (62), with nine in ten within about 6 and 4%, but one soft polar mode was 30% too low."}, "notes": ["The force constants are from frozen waves at 8 distinct wavevectors, on a superlattice that is at least 9 Å across.", "The LO–TO splitting is from Born charges and ε∞ found by perturbation theory in our DFT code with r²SCAN.", "The optical frequencies at Γ are without the shift of the longitudinal modes.", "On a superlattice under 10 Å across the displacements may be off by 5% or more, since it has few of the long waves on which they rest.", "The sums over the modes are given whether or not the crystal survives to each temperature, and leave out anharmonicity and thermal expansion.", "The sums also lack the part of the 4f electrons that are held in the core.", "An instability between the calculated wavevectors could be missed, as could a weak one to a uniform strain.", "The Debye temperature is that of a Debye spectrum with the same mean frequency, and can lie far from the usual one, which rests on the sound waves.", "The dispersion's lines are in the reciprocal axes of the conventional cell, and run from Γ up to the wave that doubles the primitive cell. A point with * is interpolated, which is least sure for the lowest branches, and can make a real mode imaginary. At ζ = 0 the longitudinal modes have their shift for that direction. On a superlattice under 10 Å across, a low mode with * can be off by half or more, as one was in our test of HfVGe.", "Wavevectors q are in the reciprocal axes of the conventional cell.", "Our tests of these vibrations against measurement had no crystal with a partly filled 4f shell in the core.", "The remaining notes are on the crystal's structure and ground state.", "A real form can lie above another if it is made at high pressure or temperature. DFT can also misrank two forms, as r²SCAN puts rutile above anatase, and hcp Co above bcc.", "Tm is calculated as trivalent, with its 4f electrons held in the core, so their moment and levels are left out. Its PAW file is pslibrary's, regenerated with an added f projector that was set by agreement with VASP.", "Tm's empty 4f level may really lie below the conduction band, and narrow the gap.", "The gap in r²SCAN is usually too narrow, unless a real 4f level lies inside it."], "structure": {"cell": {"a": 10.71, "b": 6.21, "c": 4.88}, "sites": [["Li", "4a", 0, 0, 0], ["Tm", "4c", 0.2232, 0.25, 0.4761], ["Si", "4c", 0.413, 0.25, 0.9138], ["O", "4c", 0.052, 0.25, 0.7166], ["O", "4c", 0.4037, 0.25, 0.2423], ["O", "8d", 0.1621, 0.5455, 0.2706]], "relaxed_in": "r²SCAN", "starting_structure": "a calculated one from the Materials Project"}, "values": {"has_imaginary_modes": false, "highest_frequency_cm-1": 1078, "optical_frequencies_at_gamma_cm-1": [71, 74, 89, 92, 112, 115, 118, 122, 130, 136, 137, 164, 169, 170, 172, 175, 190, 199, 200, 203, 204, 225, 227, 229, 230, 249, 255, 262, 263, 267, 283, 292, 292, 305, 308, 318, 327, 340, 342, 349, 364, 366, 380, 392, 402, 410, 416, 432, 439, 441, 451, 466, 467, 482, 482, 527, 529, 530, 537, 555, 556, 587, 603, 623, 644, 816, 822, 824, 830, 845, 849, 850, 860, 905, 907, 927, 956, 970, 987, 992, 1050], "highest_longitudinal_frequency_at_gamma_cm-1": 1078, "frequencies_at_zone_boundary_cm-1": {"q = (1/2, 0, 0)": [43, 43, 48, 48, 89, 89, 91, 91, 107, 107, 127, 127, 137, 137, 166, 166, 176, 176, 186, 186, 198, 198, 203, 203, 227, 227, 228, 228, 261, 261, 269, 269, 287, 287, 291, 291, 318, 318, 328, 328, 342, 342, 358, 358, 376, 376, 404, 404, 422, 422, 424, 424, 448, 448, 479, 479, 482, 482, 529, 529, 536, 536, 552, 552, 596, 596, 646, 646, 818, 818, 828, 828, 846, 846, 857, 857, 906, 906, 959, 959, 984, 984, 1050, 1050], "q = (1/2, 1/2, 0)": [75, 75, 75, 75, 99, 99, 99, 99, 134, 134, 134, 134, 144, 144, 144, 144, 192, 192, 192, 192, 200, 200, 200, 200, 219, 219, 219, 219, 265, 265, 265, 265, 283, 283, 283, 283, 327, 327, 327, 327, 344, 344, 344, 344, 379, 379, 379, 379, 435, 435, 435, 435, 460, 460, 460, 460, 512, 512, 512, 512, 546, 546, 546, 546, 610, 610, 610, 610, 837, 837, 837, 837, 864, 864, 864, 864, 931, 931, 931, 931, 998, 998, 998, 998], "q = (0, 1/2, 0)": [76, 76, 77, 77, 91, 91, 111, 111, 127, 127, 132, 132, 141, 141, 152, 152, 188, 188, 192, 192, 201, 201, 204, 204, 220, 220, 228, 228, 258, 258, 260, 260, 272, 272, 297, 297, 317, 317, 332, 332, 343, 343, 350, 350, 378, 378, 378, 378, 432, 432, 440, 440, 457, 457, 461, 461, 503, 503, 526, 526, 546, 546, 546, 546, 606, 606, 613, 613, 837, 837, 838, 838, 851, 851, 885, 885, 929, 929, 931, 931, 978, 978, 1010, 1010], "q = (0, 1/2, 1/2)": [78, 78, 88, 88, 91, 91, 118, 118, 130, 130, 139, 139, 147, 147, 148, 148, 192, 192, 194, 194, 201, 201, 209, 209, 236, 236, 243, 243, 253, 253, 258, 258, 266, 266, 272, 272, 308, 308, 311, 311, 328, 328, 328, 328, 360, 360, 364, 364, 444, 444, 446, 446, 467, 467, 469, 469, 504, 504, 528, 528, 540, 540, 543, 543, 595, 595, 603, 603, 833, 833, 847, 847, 849, 849, 864, 864, 906, 906, 944, 944, 1008, 1008, 1033, 1033], "q = (0, 0, 1/2)": [82, 82, 85, 85, 98, 98, 102, 102, 114, 114, 116, 116, 138, 138, 143, 143, 160, 160, 203, 203, 205, 205, 220, 220, 222, 222, 233, 233, 242, 242, 260, 260, 267, 267, 288, 288, 308, 308, 318, 318, 334, 334, 338, 338, 343, 343, 402, 402, 444, 444, 452, 452, 459, 459, 463, 463, 487, 487, 536, 536, 538, 538, 542, 542, 587, 587, 633, 633, 818, 818, 828, 828, 846, 846, 858, 858, 912, 912, 949, 949, 1005, 1005, 1044, 1044], "q = (1/2, 1/2, 1/2)": [85, 85, 85, 85, 99, 99, 99, 99, 135, 135, 135, 135, 149, 149, 149, 149, 195, 195, 195, 195, 204, 204, 204, 204, 238, 238, 238, 238, 255, 255, 255, 255, 271, 271, 271, 271, 309, 309, 309, 309, 329, 329, 329, 329, 360, 360, 360, 360, 446, 446, 446, 446, 466, 466, 466, 466, 519, 519, 519, 519, 539, 539, 539, 539, 600, 600, 600, 600, 837, 837, 837, 837, 859, 859, 859, 859, 923, 923, 923, 923, 1023, 1023, 1023, 1023], "q = (1/2, 0, 1/2)": [89, 89, 91, 91, 92, 92, 93, 93, 114, 114, 122, 122, 133, 133, 146, 146, 159, 159, 203, 203, 210, 210, 222, 222, 224, 224, 233, 233, 236, 236, 263, 263, 266, 266, 290, 290, 307, 307, 318, 318, 332, 332, 339, 339, 342, 342, 395, 395, 444, 444, 452, 452, 463, 463, 477, 477, 478, 478, 536, 536, 538, 538, 540, 540, 587, 587, 633, 633, 818, 818, 828, 828, 846, 846, 858, 858, 927, 927, 929, 929, 1010, 1010, 1042, 1042]}, "dispersion_cm-1": {"(ζ, 0, 0)": {"ζ = 0": [0, 0, 0, 71, 74, 89, 92, 112, 115, 118, 122, 132, 136, 137, 164, 169, 170, 175, 179, 190, 199, 200, 203, 205, 227, 229, 230, 233, 255, 262, 263, 267, 283, 287, 292, 305, 308, 318, 327, 337, 340, 342, 349, 364, 366, 388, 402, 406, 410, 416, 432, 439, 441, 451, 466, 482, 482, 490, 527, 529, 530, 537, 556, 557, 587, 603, 644, 648, 816, 822, 824, 830, 845, 850, 852, 860, 905, 907, 956, 970, 970, 992, 1050, 1050], "ζ = 1/4*": [24, 25, 38, 66, 70, 90, 92, 109, 109, 118, 121, 134, 134, 135, 165, 167, 174, 176, 181, 189, 198, 201, 201, 205, 228, 228, 228, 230, 257, 263, 265, 269, 285, 287, 290, 300, 311, 321, 324, 335, 341, 342, 352, 364, 367, 384, 402, 405, 415, 417, 428, 434, 444, 450, 471, 482, 482, 487, 528, 529, 531, 538, 554, 554, 590, 601, 644, 647, 817, 820, 826, 830, 845, 848, 854, 859, 905, 907, 957, 964, 977, 990, 1050, 1050], "ζ = 1/2": [43, 43, 48, 48, 89, 89, 91, 91, 107, 107, 127, 127, 137, 137, 166, 166, 176, 176, 186, 186, 198, 198, 203, 203, 227, 227, 228, 228, 261, 261, 269, 269, 287, 287, 291, 291, 318, 318, 328, 328, 342, 342, 358, 358, 376, 376, 404, 404, 422, 422, 424, 424, 448, 448, 479, 479, 482, 482, 529, 529, 536, 536, 552, 552, 596, 596, 646, 646, 818, 818, 828, 828, 846, 846, 857, 857, 906, 906, 959, 959, 984, 984, 1050, 1050]}, "(0, ζ, 0)": {"ζ = 0": [0, 0, 0, 71, 74, 89, 112, 115, 118, 122, 129, 130, 136, 137, 164, 170, 172, 173, 175, 190, 200, 203, 205, 216, 225, 227, 229, 230, 249, 255, 262, 267, 274, 283, 292, 292, 305, 308, 318, 327, 342, 349, 364, 366, 369, 380, 392, 402, 410, 416, 439, 441, 451, 466, 467, 469, 482, 522, 527, 529, 530, 537, 555, 556, 587, 603, 623, 644, 822, 824, 830, 845, 849, 850, 860, 905, 907, 927, 937, 956, 970, 987, 992, 1050], "ζ = 1/4*": [38, 42, 73, 78, 94, 101, 104, 107, 114, 114, 119, 140, 140, 142, 164, 174, 175, 178, 179, 185, 198, 200, 206, 220, 224, 224, 227, 228, 250, 257, 258, 264, 274, 283, 295, 295, 305, 311, 316, 332, 346, 356, 356, 360, 370, 371, 388, 392, 416, 431, 437, 441, 455, 462, 463, 466, 488, 519, 523, 527, 538, 540, 552, 553, 593, 605, 618, 631, 827, 830, 837, 847, 847, 856, 863, 901, 911, 927, 934, 949, 972, 984, 996, 1034], "ζ = 1/2": [76, 76, 77, 77, 91, 91, 111, 111, 127, 127, 132, 132, 141, 141, 152, 152, 188, 188, 192, 192, 201, 201, 204, 204, 220, 220, 228, 228, 258, 258, 260, 260, 272, 272, 297, 297, 317, 317, 332, 332, 343, 343, 350, 350, 378, 378, 378, 378, 432, 432, 440, 440, 457, 457, 461, 461, 503, 503, 526, 526, 546, 546, 546, 546, 606, 606, 613, 613, 837, 837, 838, 838, 851, 851, 885, 885, 929, 929, 931, 931, 978, 978, 1010, 1010]}, "(0, 0, ζ)": {"ζ = 0": [0, 0, 0, 71, 74, 89, 92, 112, 115, 118, 122, 130, 136, 137, 164, 169, 170, 172, 175, 193, 199, 203, 205, 221, 225, 227, 229, 230, 249, 255, 262, 263, 274, 283, 292, 292, 305, 317, 318, 327, 340, 342, 349, 366, 380, 392, 392, 410, 416, 432, 437, 439, 441, 451, 467, 482, 482, 497, 527, 530, 537, 542, 555, 556, 587, 623, 636, 644, 816, 822, 824, 830, 845, 849, 850, 860, 905, 907, 927, 970, 987, 992, 1011, 1078], "ζ = 1/4*": [48, 48, 78, 84, 88, 92, 99, 100, 110, 114, 123, 128, 130, 140, 150, 153, 168, 170, 194, 205, 207, 208, 208, 215, 219, 223, 233, 243, 244, 252, 255, 256, 263, 272, 292, 292, 297, 310, 322, 326, 337, 342, 343, 353, 356, 363, 389, 423, 425, 441, 442, 442, 454, 456, 472, 473, 474, 495, 534, 535, 538, 540, 545, 549, 582, 607, 634, 641, 817, 821, 825, 830, 845, 849, 854, 859, 909, 912, 929, 974, 996, 1000, 1014, 1065], "ζ = 1/2": [82, 82, 85, 85, 98, 98, 102, 102, 114, 114, 116, 116, 138, 138, 143, 143, 160, 160, 203, 203, 205, 205, 220, 220, 222, 222, 233, 233, 242, 242, 260, 260, 267, 267, 288, 288, 308, 308, 318, 318, 334, 334, 338, 338, 343, 343, 402, 402, 444, 444, 452, 452, 459, 459, 463, 463, 487, 487, 536, 536, 538, 538, 542, 542, 587, 587, 633, 633, 818, 818, 828, 828, 846, 846, 858, 858, 912, 912, 949, 949, 1005, 1005, 1044, 1044]}}, "density_of_states": {"bin_width_cm-1": 100, "percent_of_modes": [7, 16, 19, 14, 11, 10, 3, 0, 10, 6, 3]}, "mean_frequency_cm-1": 421, "mean_frequency_by_element_cm-1": {"Li": 289, "Tm": 140, "Si": 590, "O": 481}, "debye_temperature_of_the_mean_frequency_K": 807, "widest_gap_cm-1": 168, "branch_groups": [{"branches": 64, "range_cm-1": [0, 557], "kinetic_energy_percent": {"O": 53, "Tm": 19, "Li": 18}}, {"branches": 4, "range_cm-1": [581, 648], "kinetic_energy_percent": {"O": 81, "Si": 15}}, {"branches": 16, "range_cm-1": [816, 1078], "kinetic_energy_percent": {"O": 68, "Si": 32}}], "zero_point_energy_meV_per_atom": 78.2, "vibrational_free_energy_meV_per_atom": {"50 K": 78, "100 K": 77, "200 K": 68, "298 K": 53, "600 K": -27, "1000 K": -187}, "vibrational_entropy_J_per_K_mol_atoms": {"50 K": 1.2, "100 K": 4.5, "200 K": 11.7, "298 K": 18.0, "600 K": 32.2, "1000 K": 44.1}, "isochoric_heat_capacity_J_per_K_mol_atoms": {"50 K": 2.7, "100 K": 7.3, "200 K": 13.9, "298 K": 17.7, "600 K": 22.4, "1000 K": 23.9}, "isochoric_specific_heat_at_298_K_J_per_g_K": 0.461, "mean_on_site_force_constant_N_per_m": {"Li": 40, "Tm": 272, "Si": 745, "O": 284}, "rms_displacement_along_one_axis_at_298_K_Å": {"Li": 0.158, "Tm": 0.068, "Si": 0.068, "O": 0.087}, "rms_displacement_along_one_axis_at_0_K_Å": {"Li": 0.101, "Tm": 0.03, "Si": 0.041, "O": 0.057}, "rms_displacement_by_axis_at_298_K_Å": {"Li": {"a": 0.151, "b": 0.158, "c": 0.166}, "Tm": {"a": 0.068, "b": 0.064, "c": 0.07}, "Si": {"a": 0.066, "b": 0.072, "c": 0.066}, "O": {"a": 0.086, "b": 0.092, "c": 0.084}}}, "ground_state": {"method": "r²SCAN", "program": "our DFT code", "energy_above_hull_meV_per_atom": 9, "magnetic_order_without_4f_moments": "none"}, "notes_on_the_results": {"notes": ["The zone's boundary is listed only where a wave doubles the cell. The softest mode there has 70% of its kinetic energy on Tm and 20% on O, and moves the atoms mostly along c.", "The remaining notes are on the crystal's structure and ground state.", "The crystal lies 9 meV per atom above another structure of this formula, one built by analogy with a form of LiYSiO₄, in space group P2_1/c."]}, "run_times": {"this_property": ["Our DFT code, r²SCAN single point, 31 runs (28 atoms, 32 k-points): 16 to 29 s each on 4 vCPUs (AMD EPYC), summing to 12 min.", "Our DFT code, r²SCAN single point, 84 runs (56 atoms, 16 k-points): 11 to 27 s each on 16 vCPUs (AMD EPYC), summing to 23 min.", "Our DFT code, r²SCAN DFPT permittivity and Born charges with their ground state (28 atoms, 36 k-points): 96 s on 16 vCPUs (AMD EPYC).", "phonopy, phonon spectrum and thermal properties from given force constants (28 atoms): 6 s on 4 vCPUs (AMD EPYC).", "phonopy, phonon density of states from given force constants (28 atoms): 3 s on 4 vCPUs (AMD EPYC).", "phonopy, phonon dispersion from given force constants (28 atoms): 2 s on 4 vCPUs (AMD EPYC).", "Together these used 7.5 vCPU-hours."]}}